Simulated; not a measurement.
{"formula": "Ba4Bi3SbO12", "space_group": "C2/m", "property": "band gap under pressure", "method": {"name": "r²SCAN, from cells of slightly less and more volume with the shape and atoms relaxed, at 0 K", "program": "dft", "known_error": "In our tests of r²SCAN on nine mostly stiff crystals without moments, the gap's dE/d ln V was on average 1.0 eV from the measured one and its dE/dP 7 meV per GPa, though a soft crystal's error per GPa can be many times that."}, "notes": ["The slopes leave out spin–orbit coupling, which can change them."], "caution": "Some of these results are doubtful; see the notes after them.", "structure": {"cell": {"a": 10.55, "b": 6.095, "c": 10.618, "beta": 108.92}, "sites": [["Ba", "4i", 0.1297, 0, 0.3831], ["Ba", "4i", 0.3763, 0, 0.1275], ["Bi", "2a", 0, 0, 0], ["Bi", "4i", 0.2473, 0, 0.7482], ["Sb", "2d", 0, 0.5, 0.5], ["O", "4i", 0.0832, 0, 0.843], ["O", "4i", 0.4129, 0, 0.6421], ["O", "8j", 0.1295, 0.2682, 0.5986], ["O", "8j", 0.139, 0.2436, 0.1005]], "relaxed_in": "r²SCAN", "starting_structure": "a guess, made by putting other elements into another crystal's structure, and relaxing or resizing it with learned potentials"}, "values": {"gap_slope_with_pressure_meV_per_GPa": 11.3, "gap_slope_with_log_volume_eV": -1.4, "least_direct_gap_slope_with_log_volume_eV": null, "hydrostatic_bulk_modulus_GPa": 124}, "ground_state": {"method": "r²SCAN", "program": "dft", "energy_above_hull_meV_per_atom": 2, "band_gap_eV": 0.99, "band_gap_with_spin_orbit_eV": 0.9, "magnetic_order": "none"}, "notes_on_the_results": {"notes": ["With 2% less and more volume (steps of 0.02 in ln V), and the shape and atoms relaxed, the pressure changes by +2.60 and −2.36 GPa, which is a bulk modulus of 124 GPa. Each 1% of volume changes a by 0.34%, b by 0.36% and c by 0.35%, and the angles too.", "The r²SCAN gap changes by +29 meV when squeezed and by −27 meV when stretched, so dE/d ln V is −1.40 eV and dE/dP is 11.3 meV per GPa.", "The least direct gap is given no slope, since the cell folds the bands of a smaller one.", "Its elastic constants didn't settle whether the structure is mechanically stable, and these results are for it with its symmetry kept.", "The remaining notes are on the crystal's structure and ground state.", "At its size, the gap in r²SCAN is typically 20 to 40% too narrow, by our tests, and can be under half the real one."]}, "run_times": {"this_property": ["r²SCAN relaxation in a fixed cell, 7 runs (20 atoms, 108 k-points): from 12 s (1 step) to 35 s (7 steps) on 16 vCPUs (AMD EPYC), summing to 2.9 min.", "r²SCAN single point with band energies, 3 runs (20 atoms, bands at 40 k-points): from 6 s (32 k-points) to 13 s (75 k-points) on 16 vCPUs (AMD EPYC), summing to 29 s.", "Together these used 55 vCPU-minutes."]}}